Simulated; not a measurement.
{"formula": "MnRh", "space_group": "Pm-3m", "property": "plasma frequency and Fermi velocity", "method": {"name": "r²SCAN", "program": "The DFT code and BoltzTraP2 26.3.1", "known_error": "In our tests on 28 metals, its plasma frequencies missed the measured ones by 13% in the median and were mostly too high, most of all in the magnets Fe and FeSn, at 1.7 and 2.6 times the measured."}, "notes": ["BoltzTraP2 interpolated the bands from 512 irreducible k-points. The sums over the Fermi surface are at 300 K, without spin–orbit coupling, averaged over magnetic domains. The plasma frequency is Drude's, unscreened. All electrons are taken to have one mean free path λ, which isn't calculated. Correlations that make electrons heavier are left out.", "These are the figures of the magnetic order that is given, and can change much with that order.", "The remaining notes are on the crystal's structure and ground state.", "r²SCAN can give a metal moments that are too large, or that the real one lacks, and can choose the wrong order.", "r²SCAN's large moments on Mn made several metals' volumes over 5% too large in our tests."], "caution": "The crystal's structure or ground state is in some doubt; see the notes after the results.", "structure": {"cell": {"a": 3.034}, "sites": [["Mn", "1a", 0, 0, 0], ["Rh", "1b", 0.5, 0.5, 0.5]], "relaxed_in": "r²SCAN", "starting_structure": "a measured one from the Crystallography Open Database"}, "values": {"plasma_frequency_eV": 3.83, "rms_fermi_velocity_1e5_m_per_s": 3.03, "resistivity_times_mean_free_path_1e-16_ohm_m2": 11.4}, "ground_state": {"method": "r²SCAN", "program": "dft", "energy_above_hull_meV_per_atom": 0, "magnetic_order": "antiferromagnetic", "kind_of_order_is_decided_in_this_method": false}, "notes_on_the_results": {"notes": ["The remaining notes are on the crystal's structure and ground state.", "The magnetic order is undecided, since the lowest states are too close to rank with confidence."]}, "run_times": {"this_property": ["r²SCAN single point with band energies, 5 runs (8 atoms, 2,048 k-points, spin-polarised): from 23 s (bands at 320 k-points) to 60 s (bands at 213 k-points) on 16 vCPUs, summing to 3.2 min.", "BoltzTraP2, band interpolation and Boltzmann transport, 3 runs (8 atoms, 12 bands): from 5 s (213 irreducible k-points) to 7 s (512 irreducible k-points) on 4 vCPUs (Intel Xeon), summing to 18 s.", "Together these used 52 vCPU-minutes."]}}